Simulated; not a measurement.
{"material": "amorphous SiO₂/largely crystalline HfO₂ with an oxide layer of 50% Mo and 50% Tm", "family": "dipole layers between amorphous silica and largely crystalline hafnia", "design": {"dopant": "Mo", "codopant": "Tm", "share": 50}, "added_cations_1e14_per_cm2": {"Mo": 3.63, "Tm": 3.63}, "method": "Learned potentials made this structure. NEP89 quenched the two films, and PET-MAD relaxed them, and then, with every mass set to 25 u, melted the middle of the stack at 5000 K, held it at 3200 K for 4.5 ps, cooled it to 1400 K in 9 ps and then to 100 K, and relaxed it. r²SCAN in our DFT code at 500 eV (PAW, Γ point, dipole correction) then relaxed it for up to 12 steps, towards 0.12 eV/Å. Atoms tagged 0 stayed where the potentials put them, and those tagged 2 moved as one body. The undoped stacks' and crystalline oxides' values were calculated beforehand in our DFT code, with the same PAW files. A threshold shift is the vacuum step of a blank, which is the same stack with a layer of HfO₂, less this stack's. The learned potential is poor for open 4f shells, so it melted Lu in place of Tm, and only the DFT relaxation tells the two apart. There Tm is trivalent, with its 4f electrons held in the core, so their levels are left out of the gap.", "check_against_measurements": "This method missed its check: for six elements, differences between mean shifts were 0.32 V off, where 0.25 was allowed and predicting no change gives 0.44. That supports a large change's direction, and not its size. The other quantities are unchecked. No measured shift was compared for Mo. No measured shift was compared for Tm.", "limits": "There is no silicon channel, gate metal or fixed charge, and the layer was put at the interface by hand. The potentials have no explicit long-range electrostatics. PET-MAD's energies favour large dipoles more than r²SCAN's do, so it probably exaggerates differences between layers. The slab's free faces can set its gap. The melt's height is fixed by an assumed volume for each oxide, which the added thickness mostly repeats.", "note": "This is one small glass. Its step scatters from glass to glass by 0.6 to 1.2 V, depending on the layer, so only the mean of many is a prediction. A state's shares are as our DFT code divides it among the atoms, and another division would give other shares.", "caution": "Some of these results are doubtful; see the notes after them.", "zero_of_the_shifts": "The blank only adds HfO₂ to HfO₂, which should shift nothing, yet its vacuum step lies 0.26 ± 0.05 V from that of the stack with no layer, for an unknown cause. So the zero of these shifts is unsure by about that much, and those from the blank were mostly more negative than the measured ones. This layer's mean shift is negative from the blank and positive from the stack with no layer, so the calculation doesn't show which way it moves a threshold.", "threshold_shift_of_all_cells_V": {"mean": -0.023, "standard_error": 0.073, "cells": 126, "mean_from_the_stack_with_no_layer": 0.239}, "r2SCAN": {"vacuum_step_hafnia_less_silica_eV": -1.579, "slab_gap_eV": 2.546, "highest_filled_state_shares": {"O": 0.95, "Si": 0.03, "Hf": 0.0, "Tm": 0.01, "Mo": 0.0}, "lowest_empty_state_shares": {"O": 0.4, "Si": 0.02, "Hf": 0.0, "Tm": 0.01, "Mo": 0.57}, "threshold_shift_V": 0.563, "largest_force_left_eV_per_angstrom": 0.086, "dopants": {"Mo": {"effective_coordination_number": 3.92, "oxygen_bond_angstrom": 1.763, "share_of_its_oxygens_on_Si": 0.12, "share_of_its_oxygens_on_Hf": 0.19}, "Tm": {"effective_coordination_number": 5.49, "oxygen_bond_angstrom": 2.198, "share_of_its_oxygens_on_Si": 0.32, "share_of_its_oxygens_on_Hf": 0.27}}, "Si_O_Si_bridges": 43, "oxygens_on_one_Si": 10, "O_O_bonds": 0}, "structure_from_the_learned_potentials": {"cell_angstrom": [10.5, 10.5, 30.0], "elements": "O Si O O O Si Si Si Si O O Si O O O O Si O O O O O O Si O Si O O O O O Si O O O O Si O O Si O O Si O Si Si O O O Si Si Si Si O Si Si O Si O O O Si Si O O O O O O O O O O Hf O O O Hf Hf Hf O O O Hf O O O O Hf Hf Hf Hf O Hf Hf O O O O O Hf Hf O O O Hf Hf Hf O O O O O O O Hf O O O O O O O Hf O O Hf Hf Hf O O Hf O O O O Hf O O O O O O Hf O O O O O O Tm Mo O O Tm Mo O O O O O Tm Mo O Tm Mo O O O O", "tags": "10011101111111000001100011010111011110101011100001010001110100000111000122221112212121111111212211222121222122221112111221121212211122112211221211111111111111111111111111", "positions_angstrom": [[4.198, 9.687, 11.909], [4.524, 10.298, 5.806], [1.972, 4.996, 6.352], [3.275, 0.123, 9.694], [1.771, 4.936, 10.375], [3.823, 2.988, 12.193], [3.104, 3.962, 6.923], [1.939, 5.09, 13.734], [5.585, 9.142, 11.24], [0.816, 8.376, 10.375], [10.046, 3.734, 11.134], [0.537, 9.117, 11.813], [3.164, 1.565, 12.051], [7.524, 3.182, 10.448], [4.598, 0.019, 7.444], [3.506, 0.895, 5.143], [0.924, 6.164, 6.818], [7.426, 4.479, 6.2], [9.435, 8.549, 8.516], [0.054, 1.822, 15.312], [6.858, 10.096, 11.583], [1.912, 10.171, 6.748], [0.801, 6.593, 8.387], [9.848, 1.529, 6.151], [8.621, 7.947, 17.374], [0.361, 5.156, 11.135], [3.828, 8.836, 5.582], [8.701, 1.498, 11.998], [4.62, 3.964, 6.256], [2.99, 3.97, 13.136], [4.261, 6.048, 10.459], [10.409, 7.486, 9.398], [3.237, 8.404, 8.101], [5.288, 2.573, 12.875], [5.638, 5.254, 12.696], [5.286, 8.334, 17.329], [3.019, 0.162, 11.302], [7.57, 10.186, 7.4], [8.118, 3.878, 12.919], [2.565, 8.672, 6.627], [9.442, 9.493, 11.859], [9.697, 3.078, 6.557], [8.671, 3.051, 11.582], [5.88, 7.65, 11.765], [5.668, 6.104, 11.315], [2.15, 1.126, 6.026], [9.974, 0.565, 7.464], [9.91, 5.659, 6.434], [6.497, 2.114, 6.787], [3.324, 4.814, 9.963], [7.138, 0.727, 6.216], [8.389, 0.061, 11.295], [8.919, 4.444, 6.906], [8.658, 4.427, 8.524], [4.135, 9.626, 8.729], [7.309, 4.426, 9.435], [5.376, 9.087, 9.618], [2.952, 5.98, 17.487], [6.092, 4.233, 8.402], [1.472, 10.419, 11.616], [2.488, 2.455, 6.922], [8.942, 10.105, 8.282], [6.124, 3.7, 6.858], [1.508, 7.546, 6.144], [8.492, 1.073, 5.371], [6.918, 5.704, 10.34], [8.632, 0.273, 9.711], [9.895, 6.288, 10.431], [3.309, 4.565, 8.388], [6.03, 0.002, 5.27], [0.724, 1.404, 5.294], [4.027, 3.544, 10.702], [3.585, 2.716, 23.039], [5.335, 3.832, 23.32], [0.088, 5.242, 22.838], [5.328, 5.203, 24.789], [10.475, 6.827, 19.173], [7.083, 0.198, 20.688], [7.053, 5.531, 20.745], [7.088, 1.249, 24.43], [7.086, 10.493, 22.848], [1.088, 1.832, 17.796], [1.834, 10.453, 24.802], [5.342, 2.792, 19.717], [7.083, 7.966, 23.03], [5.334, 9.352, 21.118], [1.808, 9.346, 21.18], [3.5, 9.223, 19.262], [1.725, 8.007, 19.276], [3.531, 0.178, 20.66], [0.058, 5.435, 20.682], [2.066, 2.97, 19.294], [3.574, 5.243, 22.838], [8.671, 2.971, 19.371], [8.839, 3.831, 23.323], [8.832, 5.206, 24.79], [1.658, 1.366, 20.585], [5.25, 6.655, 20.924], [8.841, 10.454, 24.8], [5.336, 10.454, 24.803], [5.333, 9.084, 23.33], [3.582, 5.492, 20.756], [3.582, 10.492, 22.846], [3.712, 1.618, 19.163], [0.088, 2.716, 23.041], [3.579, 6.494, 24.424], [1.836, 3.834, 23.326], [0.12, 0.082, 20.762], [0.087, 10.494, 22.842], [0.082, 7.968, 23.034], [5.339, 2.396, 24.849], [1.828, 7.647, 24.853], [8.8, 4.109, 21.169], [0.12, 9.399, 19.137], [5.368, 1.337, 21.079], [3.587, 1.247, 24.43], [7.053, 9.39, 19.211], [8.816, 6.606, 20.984], [2.013, 4.642, 17.778], [1.838, 2.396, 24.857], [5.333, 7.644, 24.852], [7.046, 6.882, 19.21], [8.962, 1.313, 20.482], [7.08, 6.497, 24.419], [0.951, 9.827, 16.181], [7.078, 5.242, 22.834], [5.358, 8.095, 19.423], [8.834, 9.084, 23.326], [0.088, 1.245, 24.43], [1.916, 7.262, 17.264], [1.847, 6.631, 20.805], [8.779, 8.017, 19.461], [7.09, 2.717, 23.036], [8.829, 7.646, 24.85], [7.324, 2.019, 14.766], [1.879, 4.089, 21.102], [1.831, 9.084, 23.327], [3.581, 7.967, 23.039], [5.974, 4.235, 15.139], [6.882, 1.592, 18.965], [1.832, 5.204, 24.8], [8.837, 2.397, 24.856], [8.815, 9.343, 21.162], [0.081, 6.498, 24.423], [4.09, 5.826, 16.408], [8.931, 10.451, 16.766], [5.603, 8.413, 14.531], [3.599, 6.624, 18.927], [0.778, 5.479, 12.65], [2.846, 6.413, 14.065], [1.521, 7.933, 15.034], [4.911, 9.284, 15.88], [3.228, 9.261, 15.485], [9.096, 5.133, 16.884], [7.357, 1.248, 16.87], [6.624, 3.312, 13.85], [10.01, 7.109, 15.082], [5.37, 4.117, 21.27], [6.978, 4.103, 19.263], [0.976, 8.414, 13.138], [9.022, 2.484, 17.455], [5.025, 6.238, 14.582], [0.06, 0.73, 16.644], [1.196, 4.558, 15.029], [0.286, 3.828, 16.705], [8.686, 6.687, 16.136], [0.027, 3.873, 19.266], [5.526, 0.438, 16.106], [3.816, 4.074, 19.331], [7.191, 6.525, 15.246]]}, "structure_after_r2SCAN": {"cell_angstrom": [10.5, 10.5, 30.0], "elements": "O Si O O O Si Si Si Si O O Si O O O O Si O O O O O O Si O Si O O O O O Si O O O O Si O O Si O O Si O Si Si O O O Si Si Si Si O Si Si O Si O O O Si Si O O O O O O O O O O Hf O O O Hf Hf Hf O O O Hf O O O O Hf Hf Hf Hf O Hf Hf O O O O O Hf Hf O O O Hf Hf Hf O O O O O O O Hf O O O O O O O Hf O O Hf Hf Hf O O Hf O O O O Hf O O O O O O Hf O O O O O O Tm Mo O O Tm Mo O O O O O Tm Mo O Tm Mo O O O O", "tags": "10011101111111000001100011010111011110101011100001010001110100000111000122221112212121111111212211222121222122221112111221121212211122112211221211111111111111111111111111", "positions_angstrom": [[4.206, 9.742, 11.898], [4.524, 10.298, 5.806], [1.972, 4.996, 6.352], [3.26, 0.126, 9.678], [1.756, 4.976, 10.377], [3.761, 3.028, 12.22], [3.104, 3.962, 6.923], [1.881, 5.139, 13.756], [5.588, 9.175, 11.24], [0.811, 8.364, 10.386], [10.031, 3.748, 11.147], [0.538, 9.125, 11.814], [3.12, 1.604, 12.018], [7.512, 3.197, 10.453], [4.598, 0.019, 7.444], [3.506, 0.895, 5.143], [0.924, 6.164, 6.818], [7.426, 4.479, 6.2], [9.435, 8.549, 8.516], [-0.078, 1.923, 15.363], [6.867, 10.116, 11.584], [1.912, 10.171, 6.748], [0.801, 6.593, 8.387], [9.848, 1.529, 6.151], [8.475, 7.977, 17.466], [0.34, 5.172, 11.133], [3.828, 8.836, 5.582], [8.697, 1.516, 12.002], [4.62, 3.964, 6.256], [2.908, 3.968, 13.199], [4.252, 6.096, 10.438], [10.406, 7.489, 9.395], [3.237, 8.404, 8.101], [5.223, 2.622, 12.905], [5.594, 5.289, 12.7], [5.138, 8.405, 17.41], [3.009, 0.188, 11.285], [7.57, 10.186, 7.4], [8.077, 3.909, 12.914], [2.565, 8.672, 6.627], [9.447, 9.508, 11.869], [9.697, 3.078, 6.557], [8.651, 3.07, 11.595], [5.866, 7.681, 11.772], [5.65, 6.138, 11.313], [2.15, 1.126, 6.026], [9.974, 0.565, 7.464], [9.91, 5.659, 6.434], [6.497, 2.114, 6.787], [3.309, 4.857, 9.959], [7.138, 0.727, 6.216], [8.398, 0.076, 11.297], [8.919, 4.444, 6.906], [8.658, 4.427, 8.524], [4.135, 9.626, 8.729], [7.304, 4.44, 9.436], [5.379, 9.104, 9.619], [2.828, 5.981, 17.533], [6.092, 4.233, 8.402], [1.468, 10.425, 11.603], [2.488, 2.455, 6.922], [8.942, 10.105, 8.282], [6.124, 3.7, 6.858], [1.508, 7.546, 6.144], [8.492, 1.073, 5.371], [6.902, 5.717, 10.346], [8.645, 0.274, 9.713], [9.872, 6.294, 10.418], [3.309, 4.565, 8.388], [6.03, 0.002, 5.27], [0.724, 1.404, 5.294], [3.998, 3.613, 10.747], [3.427, 2.713, 23.115], [5.177, 3.83, 23.396], [-0.07, 5.24, 22.914], [5.17, 5.201, 24.865], [10.319, 6.81, 19.249], [6.943, 0.195, 20.754], [6.895, 5.522, 20.817], [6.93, 1.247, 24.505], [6.927, 10.49, 22.924], [0.936, 1.83, 17.852], [1.676, 10.451, 24.877], [5.193, 2.774, 19.79], [6.924, 7.964, 23.106], [5.168, 9.351, 21.19], [1.65, 9.338, 21.262], [3.335, 9.206, 19.349], [1.566, 7.989, 19.331], [3.374, 0.159, 20.733], [-0.093, 5.428, 20.754], [1.912, 2.963, 19.367], [3.415, 5.241, 22.914], [8.532, 2.969, 19.443], [8.68, 3.829, 23.399], [8.674, 5.204, 24.866], [1.489, 1.357, 20.641], [5.089, 6.65, 21.001], [8.682, 10.451, 24.876], [5.177, 10.452, 24.879], [5.174, 9.082, 23.406], [3.435, 5.48, 20.823], [3.424, 10.489, 22.922], [3.558, 1.596, 19.253], [-0.071, 2.714, 23.116], [3.42, 6.492, 24.5], [1.677, 3.831, 23.402], [-0.03, 0.064, 20.836], [-0.071, 10.492, 22.918], [-0.077, 7.966, 23.109], [5.181, 2.394, 24.925], [1.669, 7.644, 24.929], [8.653, 4.095, 21.24], [-0.026, 9.387, 19.208], [5.233, 1.336, 21.154], [3.428, 1.244, 24.505], [6.902, 9.374, 19.307], [8.662, 6.593, 21.062], [1.897, 4.64, 17.829], [1.68, 2.394, 24.933], [5.175, 7.642, 24.927], [6.889, 6.871, 19.292], [8.821, 1.303, 20.541], [6.922, 6.494, 24.495], [0.752, 9.88, 16.152], [6.92, 5.24, 22.91], [5.208, 8.092, 19.497], [8.675, 9.082, 23.402], [-0.071, 1.243, 24.506], [1.782, 7.264, 17.321], [1.706, 6.622, 20.862], [8.623, 8.004, 19.543], [6.931, 2.715, 23.112], [8.67, 7.644, 24.926], [7.248, 2.073, 14.749], [1.717, 4.081, 21.177], [1.673, 9.082, 23.403], [3.422, 7.965, 23.115], [5.949, 4.32, 15.157], [6.751, 1.588, 19.023], [1.674, 5.202, 24.876], [8.678, 2.394, 24.932], [8.667, 9.336, 21.239], [-0.077, 6.496, 24.499], [3.968, 5.854, 16.449], [8.766, 10.531, 16.802], [5.401, 8.476, 14.59], [3.466, 6.601, 18.984], [0.736, 5.505, 12.652], [2.804, 6.454, 14.051], [1.453, 7.96, 15.072], [4.768, 9.356, 15.959], [3.068, 9.368, 15.639], [9.008, 5.217, 16.78], [7.214, 1.364, 16.878], [6.565, 3.389, 13.848], [9.869, 7.339, 15.098], [5.218, 4.107, 21.343], [6.837, 4.097, 19.341], [0.984, 8.429, 13.143], [8.875, 2.574, 17.503], [4.948, 6.277, 14.612], [-0.095, 0.784, 16.666], [1.115, 4.713, 15.085], [0.165, 3.868, 16.725], [8.578, 6.812, 16.141], [-0.117, 3.89, 19.319], [5.382, 0.52, 16.125], [3.662, 4.053, 19.415], [7.089, 6.669, 15.244]]}, "notes_on_the_results": {"known_limit": "Where our DFT code holds a lanthanide's 4f shell in the core, it uses pslibrary's PAW files with an added f projector. That projector was set by agreement with VASP, so a repeat in VASP isn't wholly independent. "}, "run_times": ["melt and quench of 2 cells with the learned potential PET-MAD, 64 runs (170 atoms): 2,460 to 6,256 s each on 4 vCPUs (AMD EPYC, Intel Xeon).", "r²SCAN relaxation in our DFT code, 127 runs (170 atoms): 142 to 1,276 s each on 16 vCPUs (AMD EPYC, Intel Xeon).", "HSE06 single point in our DFT code, 4 runs (170 atoms): 620 to 1,234 s each on 16 vCPUs (AMD EPYC, Intel Xeon)."]}